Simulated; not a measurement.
{"formula": "C8H8Cl2N4Pd", "space_group": "P-1", "property": "spin–orbit splittings at the band edges", "method": {"name": "r²SCAN with spin–orbit coupling", "program": "dft", "known_error": "In our tests on 11 semiconductors with no atom heavier than tellurium, r²SCAN's split-off energies were typically 5% under the measured ones (in Carrier and Wei, arXiv:cond-mat/0403409), while its gaps are usually too narrow, and its spin splittings have had only one test against measurement (Sakano et al., arXiv:1205.3005)."}, "notes": ["The bands, and so the gap, were made self-consistent with spin–orbit coupling, with no atom moved.", "The crystal has an inversion, which with time reversal keeps every level twofold, so no band's spins are split.", "Coordinates of k are in the reciprocal axes of the conventional cell.", "The remaining notes are on the crystal's structure and ground state.", "In a crystal of molecules, the gap in r²SCAN+rVV10 was typically 35 to 45% narrower than by G₀W₀ in our tests."], "values": {"r²SCAN_gap_without_the_coupling_eV": 2.42, "r²SCAN_gap_with_the_coupling_eV": 2.38, "valence_top_at": "zone-boundary point k = (0, 0.5, 0)", "conduction_bottom_at": "zone-boundary point k = (0, 0, 0.5)", "valence_spin_splitting_meV": 0, "valence_spin_splitting_coefficient_α_eV_Å": 0, "conduction_spin_splitting_meV": 0, "conduction_spin_splitting_coefficient_α_eV_Å": 0}, "structure": {"cell": {"a": 7.991, "b": 8.414, "c": 9.478, "alpha": 83.86, "beta": 65.37, "gamma": 62.99}, "sites": [["Pd", "1a", 0, 0, 0], ["Pd", "1g", 0, 0.5, 0.5], ["C", "2i", 0.1626, 0.1263, 0.3859], ["C", "2i", 0.1978, 0.6204, 0.0421], ["C", "2i", 0.2094, 0.5042, 0.7865], ["C", "2i", 0.2547, 0.9409, 0.3859], ["C", "2i", 0.2765, 0.4367, 0.0119], ["C", "2i", 0.2867, 0.9909, 0.6123], ["C", "2i", 0.2814, 0.3763, 0.8801], ["C", "2i", 0.3184, 0.8703, 0.5028], ["N", "2i", 0.1259, 0.7344, 0.9485], ["N", "2i", 0.1354, 0.232, 0.4968], ["N", "2i", 0.1318, 0.6794, 0.8204], ["N", "2i", 0.1967, 0.1678, 0.6098], ["H", "2i", 0.106, 0.1914, 0.2988], ["H", "2i", 0.1896, 0.6787, 0.1424], ["H", "2i", 0.2116, 0.467, 0.6793], ["H", "2i", 0.273, 0.8581, 0.2954], ["H", "2i", 0.3329, 0.3469, 0.0902], ["H", "2i", 0.3358, 0.9457, 0.7065], ["H", "2i", 0.3364, 0.2351, 0.8514], ["H", "2i", 0.3905, 0.7275, 0.5112], ["Cl", "2i", 0.3046, 0.9631, 0.0003], ["Cl", "2i", 0.3235, 0.4886, 0.3625]], "relaxed_in": "r²SCAN+rVV10", "starting_structure": "a measured one from the Crystallography Open Database"}, "ground_state": {"method": "r²SCAN+rVV10", "program": "dft", "energy_above_hull_meV_per_atom": 332, "magnetic_order": "none"}, "notes_on_the_results": {"notes": ["Without the coupling, the valence edge at the zone-boundary point k = (0, 0.5, 0) has three levels within 240 meV. With it, the second pair of levels there lies 169 meV lower than the first, and the third 295 meV lower. The closest fit to one threefold level has a split-off energy of 138 meV. That doesn't count as a value, since without the coupling another level lies only 180 meV beyond them, and may be among those pairs.", "Without the coupling, the conduction edge isn't a threefold level that lies clear of the other bands, so it gets no split-off energy."]}, "run_times": {"this_property": ["r²SCAN single point, 2 runs (46 atoms): 7 s (3×3×3 k-mesh) and 14 s (80 k-points) on 16 vCPUs (AMD EPYC).", "r²SCAN single point with band energies, 2 runs (46 atoms, 3×3×3 k-mesh): 15 s (bands at 37 k-points) and 17 s (bands at 92 k-points) on 16 vCPUs (AMD EPYC).", "r²SCAN+SOC single point with band energies (46 atoms, 3×3×3 k-mesh, with a search for the band edges over many further k-points): 24 s on 16 vCPUs (AMD EPYC).", "Together these used 21 vCPU-minutes."]}}